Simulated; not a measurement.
{"formula": "RbAgScCl5", "space_group": "C2/c", "property": "electric field gradients and quadrupole couplings", "method": {"name": "r²SCAN+rVV10", "program": "dft", "known_error": "In our tests on 74 crystals, 83 quadrupole couplings of various elements lay typically 10% from the measured ones, and within 25% four times in five, though small ones can be far off."}, "notes": ["The gradients are for atoms at rest. Vzz is the tensor's principal value of largest size. A coupling is the size of eQVzz/h, for the isotope's tabulated quadrupole moment Q (Stone, IAEA, INDC(NDS)-0833, 2021). A site's number counts its element's sites in the structure's order.", "The remaining notes are on the crystal's structure and ground state.", "r²SCAN+rVV10 puts Cu's and Ag's filled d levels too high, so such a compound's gap is typically 1 to 2 eV too narrow, and can close."], "values": {"sites": {"Rb": {"Vzz_1e21_V_per_m2": -3.43, "asymmetry": 0.68, "isotope": "87Rb", "quadrupole_coupling_size_MHz": 11.1, "highest_NQR_line_MHz": 5.95}, "Ag": {"Vzz_1e21_V_per_m2": 5.92, "asymmetry": 0.54}, "Sc": {"Vzz_1e21_V_per_m2": 1.91, "asymmetry": 0.58, "isotope": "45Sc", "quadrupole_coupling_size_MHz": 10.1, "highest_NQR_line_MHz": 2.1}, "Cl1": {"Vzz_1e21_V_per_m2": 7.77, "asymmetry": 0.35, "Vzz_axis": "along c", "isotope": "35Cl", "quadrupole_coupling_size_MHz": 15.4, "highest_NQR_line_MHz": 7.83}, "Cl2": {"Vzz_1e21_V_per_m2": 7.6, "asymmetry": 0.13, "Vzz_axis": "at 21° to its shortest bond (to Sc)", "isotope": "35Cl", "quadrupole_coupling_size_MHz": 15.0, "highest_NQR_line_MHz": 7.53}, "Cl3": {"Vzz_1e21_V_per_m2": 7.65, "asymmetry": 0.61, "Vzz_axis": "at 30° to its shortest bond (to Sc)", "isotope": "35Cl", "quadrupole_coupling_size_MHz": 15.1, "highest_NQR_line_MHz": 8.01}}}, "structure": {"cell": {"a": 8.108, "b": 11.925, "c": 9.434, "beta": 105.73}, "sites": [["Rb", "4e", 0, 0.3477, 0.25], ["Ag", "4e", 0, 0.6675, 0.25], ["Sc", "4a", 0, 0, 0], ["Cl", "4e", 0, 0.071, 0.25], ["Cl", "8f", 0.1003, 0.1892, 0.5867], ["Cl", "8f", 0.1965, 0.4406, 0.9646]], "relaxed_in": "r²SCAN+rVV10", "starting_structure": "a calculated one from the Alexandria database"}, "ground_state": {"method": "r²SCAN+rVV10", "program": "dft", "energy_above_hull_meV_per_atom": 44, "magnetic_order": "none"}, "notes_on_the_results": {"notes": ["By Löwdin's projections, Cl1's p orbital along the axis of Vzz holds 1.75 electrons, and the two across it 1.89 each on average; Cl2's p orbital along the axis of Vzz holds 1.78 electrons, and the two across it 1.90 each on average; Cl3's p orbital along the axis of Vzz holds 1.78 electrons, and the two across it 1.90 each on average. These counts move charge from anions to cations, so they compare only between sites with like neighbours, and to about 0.03 electron. In our tests an imbalance of under 0.2 electron followed the gradient poorly."]}, "run_times": {"this_property": ["r²SCAN+rVV10 single point with electric field gradients (16 atoms, 100 k-points): 7 s on 16 vCPUs (AMD EPYC).", "r²SCAN+rVV10 single point (16 atoms, 100 k-points): 9 s on 16 vCPUs (AMD EPYC).", "Together these used 4.3 vCPU-minutes."]}}